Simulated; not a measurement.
{"formula": "Sc4SnS2", "space_group": "Cmcm", "property": "electric field gradients and quadrupole couplings", "method": {"name": "r²SCAN", "program": "dft", "known_error": "In our tests on 74 crystals, 83 quadrupole couplings of various elements lay typically 10% from the measured ones, and within 25% four times in five, though small ones can be far off."}, "notes": ["The gradients are for atoms at rest. Vzz is the tensor's principal value of largest size. A coupling is the size of eQVzz/h, for the isotope's tabulated quadrupole moment Q (Stone, IAEA, INDC(NDS)-0833, 2021). A site's number counts its element's sites in the structure's order.", "Spin–orbit coupling is left out, which can move the gradients at and beside Sn. In our tests it moved some heavy elements' by next to nothing, and Bi's in Bi₂Se₃ by over half."], "caution": "Some of these results are doubtful; see the notes after them.", "structure": {"cell": {"a": 3.704, "b": 12.415, "c": 12.493}, "sites": [["Sc", "4a", 0, 0, 0], ["Sc", "4c", 0, 0.4224, 0.25], ["Sc", "8f", 0, 0.2633, 0.6174], ["Sn", "4c", 0, 0.1034, 0.25], ["S", "8f", 0, 0.3659, 0.0565]], "relaxed_in": "r²SCAN", "starting_structure": "a calculated one from the Alexandria database"}, "values": {"sites": {"Sc1": {"Vzz_1e21_V_per_m2": 1.94, "asymmetry": 0.06, "Vzz_axis": "at 86° to its shortest bond (to S)", "isotope": "45Sc", "quadrupole_coupling_size_MHz": 10.3, "highest_NQR_line_MHz": 2.21}, "Sc2": {"Vzz_1e21_V_per_m2": 1.63, "asymmetry": 0.51, "Vzz_axis": "along b", "isotope": "45Sc", "quadrupole_coupling_size_MHz": 8.69, "highest_NQR_line_MHz": 1.81}, "Sc3": {"Vzz_1e21_V_per_m2": -2.13, "asymmetry": 0.06, "Vzz_axis": "at 17° to its shortest bond (to S)", "isotope": "45Sc", "quadrupole_coupling_size_MHz": 11.3, "highest_NQR_line_MHz": 2.42}, "Sn": {"Vzz_1e21_V_per_m2": 8.17, "asymmetry": 0.75}, "S": {"Vzz_1e21_V_per_m2": -1.32, "asymmetry": 0.5, "isotope": "33S", "quadrupole_coupling_size_MHz": 2.21, "highest_NQR_line_MHz": 1.15}}}, "ground_state": {"method": "r²SCAN", "program": "dft", "energy_above_hull_meV_per_atom": 19, "magnetic_order": "none"}, "notes_on_the_results": {"notes": ["At Sn and S, a coarser mesh of k-points may change the gradient by up to a quarter, or by 0.04 × 10²¹ V/m² where it is small."]}, "run_times": {"this_property": ["r²SCAN single point with electric field gradients, 2 runs (14 atoms): 13 s (324 k-points) and 16 s (648 k-points) on 16 vCPUs (AMD EPYC)."]}}